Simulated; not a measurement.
{"series": "Single impacts of F at 25 eV on Si(100)-(2×1), with one Br on each dimer atom, along the normal", "what_changes": "the aim", "about": "These values are gathered from the members' own records, and the series may have further members that aren't given here. A pair of members is compared in the methods that have both. The methods disagree on it if two put it in opposite orders, each by more than any stated margin, and it's otherwise too close to tell if one is within that margin. Signs are counted likewise. A percentage is null where the mean size is within the margin. Agreement between methods doesn't show that they're right.", "quantities": [{"quantity": "the share of its energy that the projectile takes away, in %", "methods_and_checks": ["Each value is from one trajectory of a neutral atom into a slab at rest, by Born–Oppenheimer dynamics in VASP in the functional that is named. It hasn't been checked against measurements. The periodic cells are small, which can change what leaves and the damage. Such cells were tested against much larger ones with Ar, on a learned potential. Where either cell lost an atom off its top, both lost as many in about 70%. The counts of broken bonds differed by 28% of their mean. Bonds are judged by distance."], "members": [{"member": "a point 0.1 Å from the highest Si atom", "note": "In r²SCAN: The F stays, and once relaxed lies 1.4 Å above the host's top, bonded to 1 Si (1.61 Å). Knocked off the top: Br. Once relaxed, the slab's remaining atoms are within 0.2 Å of their places, and no bond between them is broken or new. Its own record lists a doubt.", "r²SCAN": 0.0}, {"member": "point 1 of an evenly scattered sequence", "note": "In r²SCAN: The F stays, and once relaxed lies 0.6 Å above the host's top, bonded to 1 Si (1.61 Å). Nothing leaves within 582 fs. Once relaxed, atoms of the slab that have moved by over 1 Å: 1 Si and 1 Br (the deepest began level with the host's top). The furthest move is 1.19 Å. Bonds between its remaining atoms that are broken: 1 Si–Si. New ones: none. Its own record lists a doubt.", "r²SCAN": 0.0}]}, {"quantity": "the projectile's greatest depth beneath the host's highest atom, in Å", "methods_and_checks": ["Each value is from one trajectory of a neutral atom into a slab at rest, by Born–Oppenheimer dynamics in VASP in the functional that is named. It hasn't been checked against measurements."], "members": [{"member": "a point 0.1 Å from the highest Si atom", "note": "Its own record lists a doubt.", "r²SCAN": 0.21}, {"member": "point 1 of an evenly scattered sequence", "note": "Its own record lists a doubt.", "r²SCAN": 0.15}]}, {"quantity": "the greatest kinetic energy of any of the slab's atoms, in eV", "methods_and_checks": ["Each value is from one trajectory of a neutral atom into a slab at rest, by Born–Oppenheimer dynamics in VASP in the functional that is named. It hasn't been checked against measurements."], "members": [{"member": "a point 0.1 Å from the highest Si atom", "note": "Its own record lists a doubt.", "r²SCAN": 8.69}, {"member": "point 1 of an evenly scattered sequence", "note": "Its own record lists a doubt.", "r²SCAN": 14.52}]}, {"quantity": "the potential energy at the step with the greatest force on the projectile, in eV", "methods_and_checks": ["Single points in VASP on structures from one r²SCAN trajectory for each member, counted from the slab at rest and the projectile far away. All the methods share those structures, and what an impact leaves is partly chance, so their agreement doesn't make a jump between members a trend. No such energy has been checked against a measurement."], "members": [{"member": "a point 0.1 Å from the highest Si atom", "note": "Its own record lists a doubt.", "r²SCAN": 11.85, "r²SCAN+rVV10": 11.77, "PBEsol": 11.02, "RPBE": 12.26}, {"member": "point 1 of an evenly scattered sequence", "note": "Its own record lists a doubt.", "r²SCAN": 13.04, "r²SCAN+rVV10": 12.93, "PBEsol": 12.36, "RPBE": 13.89}], "agreement": {"margin": 0.2, "all methods": {"on_each_member's_sign": {"agree": 2, "disagree": 0}, "on_each_pair's_order": {"agree": 1, "disagree": 0}}, "r²SCAN+rVV10 against r²SCAN": {"on_each_member's_sign": {"agree": 2, "disagree": 0}, "on_each_pair's_order": {"agree": 1, "disagree": 0}, "mean_difference": -0.095, "mean_absolute_difference_as_percent_of_the_mean_size": 0.8, "mean_absolute_difference_in_changes_between_members_as_percent_of_their_mean_size": 2.5}, "PBEsol against r²SCAN": {"on_each_member's_sign": {"agree": 2, "disagree": 0}, "on_each_pair's_order": {"agree": 1, "disagree": 0}, "mean_difference": -0.755, "mean_absolute_difference_as_percent_of_the_mean_size": 6.1, "mean_absolute_difference_in_changes_between_members_as_percent_of_their_mean_size": 12.6}, "RPBE against r²SCAN": {"on_each_member's_sign": {"agree": 2, "disagree": 0}, "on_each_pair's_order": {"agree": 1, "disagree": 0}, "mean_difference": 0.63, "mean_absolute_difference_as_percent_of_the_mean_size": 5.1, "mean_absolute_difference_in_changes_between_members_as_percent_of_their_mean_size": 37.0}}}, {"quantity": "the lasting energy of the relaxed slab and of all that left it, in eV", "methods_and_checks": ["Single points in VASP on structures from one r²SCAN trajectory for each member, counted from the slab at rest and the projectile far away. All the methods share those structures, and what an impact leaves is partly chance, so their agreement doesn't make a jump between members a trend. No such energy has been checked against a measurement. The periodic cells are small, which can change what leaves and the damage. Such cells were tested against much larger ones with Ar, on a learned potential. Where either cell lost an atom off its top, both lost as many in about 70%. The counts of broken bonds differed by 28% of their mean. Bonds are judged by distance."], "members": [{"member": "a point 0.1 Å from the highest Si atom", "note": "One k-point couples the damage to its periodic images, so each method's value includes +0.04 eV, by which a shifted 2×2 mesh changes r²SCAN's on the same structures. Its own record lists a doubt.", "r²SCAN": -2.2, "r²SCAN+rVV10": -2.1, "PBEsol": -2.35, "RPBE": -2.28}, {"member": "point 1 of an evenly scattered sequence", "note": "One k-point couples the damage to its periodic images, so each method's value includes +0.07 eV, by which a shifted 2×2 mesh changes r²SCAN's on the same structures. Its own record lists a doubt.", "r²SCAN": -3.22, "r²SCAN+rVV10": -3.33, "PBEsol": -3.55, "RPBE": -2.64}], "agreement": {"margin": 0.3, "all methods": {"on_each_member's_sign": {"agree": 2, "disagree": 0}, "on_each_pair's_order": {"agree": 1, "disagree": 0}}, "r²SCAN+rVV10 against r²SCAN": {"on_each_member's_sign": {"agree": 2, "disagree": 0}, "on_each_pair's_order": {"agree": 1, "disagree": 0}, "mean_difference": -0.005, "mean_absolute_difference_as_percent_of_the_mean_size": 3.9, "mean_absolute_difference_in_changes_between_members_as_percent_of_their_mean_size": 20.6}, "PBEsol against r²SCAN": {"on_each_member's_sign": {"agree": 2, "disagree": 0}, "on_each_pair's_order": {"agree": 1, "disagree": 0}, "mean_difference": -0.24, "mean_absolute_difference_as_percent_of_the_mean_size": 8.9, "mean_absolute_difference_in_changes_between_members_as_percent_of_their_mean_size": 17.6}, "RPBE against r²SCAN": {"on_each_member's_sign": {"agree": 2, "disagree": 0}, "on_each_pair's_order": {"agree": 1, "disagree": 0}, "mean_difference": 0.25, "mean_absolute_difference_as_percent_of_the_mean_size": 12.2, "mean_absolute_difference_in_changes_between_members_as_percent_of_their_mean_size": 64.7}}}]}